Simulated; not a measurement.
{"material": "amorphous Hf₀.₉Ti₀.₁O₂ on SiGe₃", "family": "amorphous insulators on silicon, germanium and other cubic channels", "design": {"channel": "SiGe3", "host": "Hf", "guest": "Ti", "share": 0.1, "nitrogen": 0}, "what": "one periodic stack of amorphous Hf₀.₉Ti₀.₁O₂ and SiGe₃(001), with two interfaces", "formula": "Hf36Ti4Ge64O96Si24", "method": "A stack is periodic, with two abrupt interfaces on SiGe₃(001), and has no native oxide, interlayer, hydrogen or fixed charge. The insulator has just enough extra anions to take the electrons of the faces' cut bonds. The channel is an unstrained, ordered cell of eight atoms, and not a random alloy. The insulator was melted and quenched between the faces by the learned potential PET-MAD, with every mass set to 25 u, under restraints that keep the channel whole, its back bonds free of anions, the anions apart and the film unpolarised. Then r²SCAN relaxed it for up to about eight steps at one k-point, with the channel's inner planes held, and lined up the two sides by the potentials at their atoms. The insulator's edges are medians over 6 cells of the glass alone, which PET-MAD quenched and r²SCAN relaxed. They are from PBE0 with 1/ε∞ of exact exchange, in one snapshot of PET-MAD's zero-point and 300 K vibrations. The channel's edges are HSE06's at r²SCAN's lattice, with the valence edge raised as spin–orbit coupling raises r²SCAN's. The code is our DFT code, but for the channel's lattice and spin–orbit shift and the glass's ε∞, which are VASP's.", "check_against_measurements": {"summary": "This method failed its check, against internal photoemission from one group on 12 channels and photoemission from seven groups on silicon. Between channels, a change in the insulator's conduction edge over the channel's valence edge was 0.68 eV off (root mean square), where 0.5 was allowed and predicting no change gives 0.70. A change of insulator was 0.69 eV off for electrons, against 0.64, and 0.87 for holes, against 0.92. Without silica, both were about twice as far off as predicting no change. Against internal photoemission, the conduction edges of insulators other than silica lay 0.5 eV too low on silicon, on average, and 0.5 eV too high on germanium. Barriers for holes were 0.7 eV too high on average, and Al₂O₃'s and HfO₂'s on silicon 0.9 to 2.3 eV too high. Nine of the alloy channels weren't compared, SiGe among them. The channel's gap, which the barrier for electrons subtracts, is unchecked, as are the density, the permittivity and the bonds.", "properties": {}}, "caveats": ["The potential feels no long-range field, and it sets where the ions near the interface end up, and so the interface's dipole. Melting eight pairs again in r²SCAN moved their mean barriers by up to 0.7 eV, and the standard errors leave that out.", "A stack has a gap if r²SCAN gives it over 0.3 eV at its one k-point. The others are averaged in, and the mean is unsound if they are the majority.", "By our own rule, a cell is partly crystallised if its cations' strongest Bragg peak is over half a perfect crystal's. Glassy ones have 0.15 to 0.4 of it, and some lie between.", "The hybrid's gaps of these glasses can miss those of real films by about 2 eV either way. Silica's is 9.9 eV against a measured 8.9 (Afanas'ev and Stesmans, 2000)."], "this_stack": {"electron_barrier_ev": 1.79, "hole_barrier_ev": 3.216, "r2scan_gap_at_one_k_point_ev": 1.07}, "mean_of_all_stacks": {"electron_barrier_ev": 2.162, "hole_barrier_ev": 2.843, "percent_with_a_gap": 100.0}, "partly_crystallised": false, "strongest_bragg_peak_of_the_cations": 0.227, "mean_atom_of_the_channel_faces": {"bonds_to_insulator_anions": 2.0, "bonds_to_insulator_cations": 0.0, "bonds_along_the_face": 0.0, "share_with_under_four_bonds": 0.0}, "largest_force_left_ev_angstrom": 0.105, "quench_ps": 13.8, "structure_from_learned_potential": {"lattice_angstrom": [[11.229, 0.0, 0.0], [0.0, 11.229, 0.0], [0.0, 0.0, 31.097]], "sites_fractional": [["Ge", 0.0445, 0.0389, 0.4561], ["Ge", 0.2521, 0.2418, 0.4398], ["Ge", 0.9846, 0.4733, 0.4486], ["Ge", 0.2643, 0.7746, 0.4521], ["Ge", 0.4829, 0.973, 0.4512], ["Ge", 0.765, 0.2548, 0.447], ["Ge", 0.4595, 0.4465, 0.4555], ["Ge", 0.7867, 0.7298, 0.4643], ["Ge", 0.3805, 0.1089, 0.4013], ["Ge", 0.3711, 0.6148, 0.4117], ["Ge", 0.8847, 0.1144, 0.4063], ["Ge", 0.8754, 0.6191, 0.405], ["Si", 0.1257, 0.3737, 0.4017], ["Si", 0.1302, 0.8853, 0.4068], ["Si", 0.6188, 0.3735, 0.4072], ["Si", 0.6447, 0.8638, 0.4157], ["Si", 0.2471, 0.997, 0.3592], ["Si", 0.2488, 0.5025, 0.3617], ["Si", 0.7483, 0.9923, 0.3648], ["Si", 0.7443, 0.4972, 0.3624], ["Ge", 0.9986, 0.249, 0.3601], ["Ge", 0.0034, 0.753, 0.3633], ["Ge", 0.5029, 0.2476, 0.3609], ["Ge", 0.5075, 0.7468, 0.3673], ["Ge", 0.1264, 0.1236, 0.316], ["Ge", 0.3736, 0.3764, 0.316], ["Ge", 0.1264, 0.6236, 0.316], ["Ge", 0.3736, 0.8764, 0.316], ["Ge", 0.6264, 0.1236, 0.316], ["Ge", 0.8736, 0.3764, 0.316], ["Ge", 0.6264, 0.6236, 0.316], ["Ge", 0.8736, 0.8764, 0.316], ["Ge", 0.0014, 0.9986, 0.2698], ["Ge", 0.2486, 0.2514, 0.2698], ["Ge", 0.0014, 0.4986, 0.2698], ["Ge", 0.2486, 0.7514, 0.2698], ["Ge", 0.5014, 0.9986, 0.2698], ["Ge", 0.7486, 0.2514, 0.2698], ["Ge", 0.5014, 0.4986, 0.2698], ["Ge", 0.7486, 0.7514, 0.2698], ["Ge", 0.3736, 0.1236, 0.2247], ["Ge", 0.3736, 0.6236, 0.2247], ["Ge", 0.8736, 0.1236, 0.2247], ["Ge", 0.8736, 0.6236, 0.2247], ["Si", 0.1264, 0.3764, 0.2247], ["Si", 0.1264, 0.8764, 0.2247], ["Si", 0.6264, 0.3764, 0.2247], ["Si", 0.6264, 0.8764, 0.2247], ["Si", 0.2486, 0.9986, 0.1805], ["Si", 0.2486, 0.4986, 0.1805], ["Si", 0.7486, 0.9986, 0.1805], ["Si", 0.7486, 0.4986, 0.1805], ["Ge", 0.0014, 0.2514, 0.1805], ["Ge", 0.0014, 0.7514, 0.1805], ["Ge", 0.5014, 0.2514, 0.1805], ["Ge", 0.5014, 0.7514, 0.1805], ["Ge", 0.1264, 0.1236, 0.1354], ["Ge", 0.3736, 0.3764, 0.1354], ["Ge", 0.1264, 0.6236, 0.1354], ["Ge", 0.3736, 0.8764, 0.1354], ["Ge", 0.6264, 0.1236, 0.1354], ["Ge", 0.8736, 0.3764, 0.1354], ["Ge", 0.6264, 0.6236, 0.1354], ["Ge", 0.8736, 0.8764, 0.1354], ["Ge", 0.0042, 0.9997, 0.0884], ["Ge", 0.2472, 0.2517, 0.0875], ["Ge", 0.0057, 0.496, 0.087], ["Ge", 0.2462, 0.7541, 0.0887], ["Ge", 0.5018, 0.0004, 0.0894], ["Ge", 0.7502, 0.2476, 0.0895], ["Ge", 0.5068, 0.4984, 0.0912], ["Ge", 0.7545, 0.7409, 0.089], ["Ge", 0.376, 0.1265, 0.0437], ["Ge", 0.3751, 0.6189, 0.0492], ["Ge", 0.8705, 0.1183, 0.0439], ["Ge", 0.8787, 0.6157, 0.0403], ["Si", 0.1316, 0.3781, 0.0392], ["Si", 0.1348, 0.8877, 0.0417], ["Si", 0.6343, 0.3806, 0.0466], ["Si", 0.6283, 0.8691, 0.0488], ["Si", 0.284, 0.9882, 0.9964], ["Si", 0.2832, 0.4878, 0.0007], ["Si", 0.7639, 0.9665, 0.0053], ["Si", 0.7747, 0.4652, 0.9986], ["Ge", 0.9848, 0.2554, 0.9981], ["Ge", 0.9886, 0.7737, 0.0014], ["Ge", 0.4874, 0.2795, 0.0036], ["Ge", 0.4828, 0.7635, 0.0052], ["O", 0.9351, 0.9681, 0.8931], ["O", 0.0287, 0.7579, 0.9476], ["O", 0.8762, 0.1642, 0.5762], ["O", 0.3782, 0.3859, 0.9863], ["O", 0.9991, 0.1909, 0.6785], ["O", 0.8508, 0.8118, 0.7286], ["O", 0.7617, 0.0397, 0.8099], ["Hf", 0.9179, 0.9756, 0.5636], ["O", 0.7238, 0.6674, 0.8816], ["O", 0.0776, 0.6154, 0.6645], ["O", 0.255, 0.5866, 0.9645], ["Hf", 0.7658, 0.3817, 0.9059], ["Hf", 0.4134, 0.9322, 0.6285], ["O", 0.4602, 0.3794, 0.8092], ["O", 0.9849, 0.0143, 0.5072], ["O", 0.2809, 0.5292, 0.6429], ["Hf", 0.8497, 0.9344, 0.6815], ["O", 0.5189, 0.4695, 0.5054], ["O", 0.681, 0.9222, 0.8709], ["Hf", 0.9759, 0.3603, 0.8237], ["O", 0.2918, 0.853, 0.5904], ["Hf", 0.9624, 0.6808, 0.7076], ["Hf", 0.1059, 0.4941, 0.6142], ["O", 0.0159, 0.3463, 0.5649], ["O", 0.8051, 0.2814, 0.8012], ["O", 0.5016, 0.7837, 0.6263], ["Hf", 0.3007, 0.3537, 0.6723], ["O", 0.4701, 0.5756, 0.5799], ["Hf", 0.5719, 0.0185, 0.826], ["Ti", 0.0069, 0.3365, 0.7064], ["O", 0.1794, 0.3164, 0.6245], ["O", 0.6268, 0.1671, 0.6725], ["O", 0.8292, 0.6107, 0.6728], ["O", 0.9675, 0.5843, 0.5845], ["O", 0.312, 0.5526, 0.8067], ["O", 0.3487, 0.3368, 0.4698], ["Hf", 0.6067, 0.0513, 0.7175], ["Ti", 0.9415, 0.1324, 0.9], ["Hf", 0.7226, 0.4921, 0.7098], ["Ti", 0.6006, 0.286, 0.6337], ["Hf", 0.5998, 0.7763, 0.8973], ["O", 0.6916, 0.0028, 0.9625], ["O", 0.0128, 0.8448, 0.676], ["O", 0.5933, 0.6214, 0.7149], ["O", 0.2464, 0.0099, 0.652], ["Hf", 0.1388, 0.924, 0.8023], ["O", 0.2666, 0.7585, 0.6627], ["Hf", 0.3265, 0.6563, 0.911], ["Hf", 0.8231, 0.5271, 0.6139], ["O", 0.1036, 0.6499, 0.7496], ["Hf", 0.318, 0.3829, 0.8479], ["O", 0.0186, 0.184, 0.9481], ["O", 0.3747, 0.6954, 0.7455], ["O", 0.7712, 0.7749, 0.8079], ["O", 0.7917, 0.6072, 0.7569], ["O", 0.8966, 0.766, 0.5039], ["Hf", 0.6244, 0.2995, 0.8059], ["Ti", 0.2907, 0.0563, 0.706], ["Hf", 0.4674, 0.53, 0.764], ["O", 0.1444, 0.4221, 0.705], ["O", 0.3158, 0.2096, 0.8694], ["O", 0.3973, 0.959, 0.8265], ["O", 0.1889, 0.6182, 0.574], ["O", 0.4563, 0.7326, 0.865], ["O", 0.7404, 0.9591, 0.5455], ["Hf", 0.0445, 0.6838, 0.532], ["O", 0.7861, 0.1969, 0.91], ["Hf", 0.7704, 0.598, 0.823], ["O", 0.7377, 0.2035, 0.5014], ["O", 0.0181, 0.7978, 0.8357], ["O", 0.5845, 0.7622, 0.5371], ["Hf", 0.8853, 0.1358, 0.7738], ["O", 0.8682, 0.3606, 0.9811], ["Hf", 0.6515, 0.8298, 0.5882], ["O", 0.945, 0.5448, 0.8195], ["O", 0.6926, 0.4364, 0.8498], ["Hf", 0.8605, 0.3145, 0.5378], ["Hf", 0.134, 0.877, 0.626], ["Hf", 0.6762, 0.7571, 0.7459], ["O", 0.4484, 0.3161, 0.6412], ["O", 0.0285, 0.8298, 0.5762], ["O", 0.2364, 0.7771, 0.8098], ["O", 0.2694, 0.8336, 0.9118], ["O", 0.8837, 0.3538, 0.4714], ["O", 0.5556, 0.2377, 0.9539], ["Hf", 0.3443, 0.6679, 0.6036], ["Hf", 0.2432, 0.6188, 0.7029], ["O", 0.3656, 0.4896, 0.8926], ["O", 0.49, 0.0023, 0.9004], ["O", 0.7576, 0.4428, 0.5597], ["O", 0.8763, 0.4101, 0.7249], ["O", 0.564, 0.8887, 0.7753], ["O", 0.1593, 0.9855, 0.8611], ["Hf", 0.1397, 0.6112, 0.8153], ["O", 0.1436, 0.4208, 0.8304], ["O", 0.0154, 0.2612, 0.7657], ["O", 0.7186, 0.6599, 0.5935], ["O", 0.5038, 0.7202, 0.9494], ["O", 0.9578, 0.3974, 0.6422], ["O", 0.3765, 0.8719, 0.4723], ["O", 0.1514, 0.1513, 0.471], ["O", 0.7144, 0.4956, 0.9526], ["O", 0.3654, 0.4778, 0.7157], ["O", 0.8099, 0.9098, 0.6205], ["Hf", 0.1, 0.821, 0.8956], ["O", 0.1643, 0.6511, 0.8792], ["O", 0.3812, 0.8824, 0.9956], ["O", 0.803, 0.0752, 0.721], ["O", 0.0457, 0.0365, 0.6087], ["O", 0.5157, 0.0641, 0.4957], ["O", 0.541, 0.9961, 0.5913], ["O", 0.9728, 0.9844, 0.7901], ["O", 0.5949, 0.1808, 0.8569], ["Hf", 0.0236, 0.2209, 0.6152], ["O", 0.1767, 0.7444, 0.4967], ["Hf", 0.4183, 0.7819, 0.8011], ["Hf", 0.8552, 0.9055, 0.8361], ["Hf", 0.3162, 0.0408, 0.888], ["O", 0.0256, 0.5342, 0.4973], ["O", 0.9222, 0.3943, 0.8859], ["O", 0.444, 0.9975, 0.694], ["Hf", 0.6211, 0.1105, 0.9194], ["O", 0.2622, 0.0513, 0.9506], ["O", 0.572, 0.6557, 0.7967], ["O", 0.2151, 0.987, 0.7502], ["O", 0.9842, 0.1867, 0.8484], ["O", 0.5736, 0.1408, 0.7739], ["O", 0.8642, 0.8707, 0.9928], ["O", 0.6154, 0.4096, 0.7532], ["O", 0.6948, 0.4185, 0.6497], ["Hf", 0.6131, 0.5849, 0.5403], ["O", 0.624, 0.2352, 0.5802], ["Hf", 0.628, 0.0951, 0.5414], ["O", 0.7056, 0.6106, 0.4845], ["O", 0.6705, 0.8933, 0.6963], ["O", 0.3007, 0.2112, 0.7116]]}, "structure_after_r2scan": {"lattice_angstrom": [[11.229, 0.0, 0.0], [0.0, 11.229, 0.0], [0.0, 0.0, 31.097]], "sites_fractional": [["Ge", 0.0406, 0.0427, 0.4535], ["Ge", 0.2501, 0.2436, 0.4393], ["Ge", 0.9804, 0.477, 0.4497], ["Ge", 0.2586, 0.7768, 0.4508], ["Ge", 0.4778, 0.9739, 0.4489], ["Ge", 0.7643, 0.2623, 0.4439], ["Ge", 0.4589, 0.4476, 0.4556], ["Ge", 0.7744, 0.7368, 0.4604], ["Ge", 0.377, 0.1113, 0.4002], ["Ge", 0.3673, 0.6151, 0.4128], ["Ge", 0.8834, 0.1206, 0.405], ["Ge", 0.8726, 0.6203, 0.4049], ["Si", 0.1229, 0.3769, 0.403], ["Si", 0.1284, 0.8873, 0.4059], ["Si", 0.6159, 0.377, 0.4064], ["Si", 0.6413, 0.8701, 0.414], ["Si", 0.2463, 0.9972, 0.3581], ["Si", 0.2482, 0.5028, 0.3618], ["Si", 0.7485, 0.9952, 0.3635], ["Si", 0.7443, 0.4982, 0.3614], ["Ge", 0.0004, 0.252, 0.3594], ["Ge", 0.0028, 0.7528, 0.3625], ["Ge", 0.5028, 0.2483, 0.3601], ["Ge", 0.5045, 0.7469, 0.3667], ["Ge", 0.1264, 0.1236, 0.316], ["Ge", 0.3736, 0.3764, 0.316], ["Ge", 0.1264, 0.6236, 0.316], ["Ge", 0.3736, 0.8764, 0.316], ["Ge", 0.6264, 0.1236, 0.316], ["Ge", 0.8736, 0.3764, 0.316], ["Ge", 0.6264, 0.6236, 0.316], ["Ge", 0.8736, 0.8764, 0.316], ["Ge", 0.0014, 0.9986, 0.2698], ["Ge", 0.2486, 0.2514, 0.2698], ["Ge", 0.0014, 0.4986, 0.2698], ["Ge", 0.2486, 0.7514, 0.2698], ["Ge", 0.5014, 0.9986, 0.2698], ["Ge", 0.7486, 0.2514, 0.2698], ["Ge", 0.5014, 0.4986, 0.2698], ["Ge", 0.7486, 0.7514, 0.2698], ["Ge", 0.3736, 0.1236, 0.2247], ["Ge", 0.3736, 0.6236, 0.2247], ["Ge", 0.8736, 0.1236, 0.2247], ["Ge", 0.8736, 0.6236, 0.2247], ["Si", 0.1264, 0.3764, 0.2247], ["Si", 0.1264, 0.8764, 0.2247], ["Si", 0.6264, 0.3764, 0.2247], ["Si", 0.6264, 0.8764, 0.2247], ["Si", 0.2486, 0.9986, 0.1805], ["Si", 0.2486, 0.4986, 0.1805], ["Si", 0.7486, 0.9986, 0.1805], ["Si", 0.7486, 0.4986, 0.1805], ["Ge", 0.0014, 0.2514, 0.1805], ["Ge", 0.0014, 0.7514, 0.1805], ["Ge", 0.5014, 0.2514, 0.1805], ["Ge", 0.5014, 0.7514, 0.1805], ["Ge", 0.1264, 0.1236, 0.1354], ["Ge", 0.3736, 0.3764, 0.1354], ["Ge", 0.1264, 0.6236, 0.1354], ["Ge", 0.3736, 0.8764, 0.1354], ["Ge", 0.6264, 0.1236, 0.1354], ["Ge", 0.8736, 0.3764, 0.1354], ["Ge", 0.6264, 0.6236, 0.1354], ["Ge", 0.8736, 0.8764, 0.1354], ["Ge", 0.9995, 0.003, 0.0886], ["Ge", 0.2468, 0.2529, 0.0867], ["Ge", 0.0031, 0.4976, 0.0866], ["Ge", 0.243, 0.7563, 0.0893], ["Ge", 0.4988, 0.0033, 0.089], ["Ge", 0.7478, 0.2505, 0.0893], ["Ge", 0.5041, 0.5004, 0.0914], ["Ge", 0.7512, 0.7435, 0.0887], ["Ge", 0.3765, 0.1299, 0.0408], ["Ge", 0.3701, 0.6196, 0.0495], ["Ge", 0.8658, 0.1211, 0.0426], ["Ge", 0.8757, 0.6192, 0.0392], ["Si", 0.1273, 0.3782, 0.0379], ["Si", 0.1287, 0.8895, 0.0422], ["Si", 0.6306, 0.3834, 0.0459], ["Si", 0.6232, 0.8712, 0.0477], ["Si", 0.2742, 0.9889, 0.9971], ["Si", 0.2798, 0.4879, 0.0005], ["Si", 0.7587, 0.9694, 0.0042], ["Si", 0.7683, 0.471, 0.998], ["Ge", 0.9766, 0.2597, 0.9959], ["Ge", 0.9834, 0.7792, 0.001], ["Ge", 0.4896, 0.2849, 0.9999], ["Ge", 0.4729, 0.7662, 0.0058], ["O", 0.9258, 0.9777, 0.8901], ["O", 0.0236, 0.7653, 0.9467], ["O", 0.8631, 0.17, 0.5754], ["O", 0.3773, 0.3905, 0.9838], ["O", 0.9912, 0.2079, 0.6724], ["O", 0.8522, 0.7975, 0.7232], ["O", 0.7534, 0.0426, 0.8053], ["Hf", 0.9107, 0.9905, 0.561], ["O", 0.701, 0.6968, 0.88], ["O", 0.0562, 0.6306, 0.6687], ["O", 0.2468, 0.5862, 0.9644], ["Hf", 0.7443, 0.3794, 0.9077], ["Hf", 0.4087, 0.9509, 0.6271], ["O", 0.4397, 0.379, 0.8081], ["O", 0.9728, 0.0179, 0.5034], ["O", 0.2682, 0.549, 0.6425], ["Hf", 0.8541, 0.9351, 0.681], ["O", 0.5178, 0.4697, 0.5058], ["O", 0.6652, 0.9425, 0.869], ["Hf", 0.9522, 0.3745, 0.8225], ["O", 0.2878, 0.8708, 0.589], ["Hf", 0.9342, 0.6367, 0.7172], ["Hf", 0.0911, 0.519, 0.6163], ["O", 0.9804, 0.36, 0.5609], ["O", 0.7872, 0.2904, 0.7969], ["O", 0.4953, 0.8025, 0.6255], ["Hf", 0.2939, 0.3686, 0.6661], ["O", 0.4528, 0.5987, 0.5751], ["Hf", 0.5686, 0.0241, 0.8183], ["Ti", 0.9965, 0.3476, 0.7022], ["O", 0.1685, 0.3422, 0.6184], ["O", 0.6263, 0.1768, 0.6657], ["O", 0.8017, 0.6189, 0.6715], ["O", 0.9543, 0.6035, 0.5845], ["O", 0.2957, 0.5546, 0.806], ["O", 0.3503, 0.3352, 0.4691], ["Hf", 0.6097, 0.0657, 0.7122], ["Ti", 0.9304, 0.1417, 0.8962], ["Hf", 0.6982, 0.499, 0.708], ["Ti", 0.5944, 0.2951, 0.6277], ["Hf", 0.5741, 0.8034, 0.8999], ["O", 0.6875, 0.0074, 0.9611], ["O", 0.0234, 0.9065, 0.6737], ["O", 0.5767, 0.628, 0.713], ["O", 0.2462, 0.0315, 0.6505], ["Hf", 0.1316, 0.9319, 0.8005], ["O", 0.2565, 0.7744, 0.6625], ["Hf", 0.3158, 0.6585, 0.9116], ["Hf", 0.8094, 0.5429, 0.6123], ["O", 0.0946, 0.6505, 0.7515], ["Hf", 0.2991, 0.3825, 0.8479], ["O", 0.0071, 0.1949, 0.9441], ["O", 0.3623, 0.7008, 0.7463], ["O", 0.7572, 0.7857, 0.804], ["O", 0.766, 0.6092, 0.7575], ["O", 0.8829, 0.7689, 0.5011], ["Hf", 0.6077, 0.3067, 0.8058], ["Ti", 0.2887, 0.072, 0.7051], ["Hf", 0.4453, 0.5314, 0.764], ["O", 0.1334, 0.4262, 0.6992], ["O", 0.3051, 0.2108, 0.8709], ["O", 0.3996, 0.9621, 0.8305], ["O", 0.1744, 0.6381, 0.5746], ["O", 0.4448, 0.737, 0.8656], ["O", 0.7329, 0.9699, 0.5438], ["Hf", 0.0327, 0.6977, 0.5304], ["O", 0.774, 0.1945, 0.9052], ["Hf", 0.7365, 0.6113, 0.8247], ["O", 0.7271, 0.2033, 0.4963], ["O", 0.0075, 0.8029, 0.8345], ["O", 0.5781, 0.7817, 0.5356], ["Hf", 0.8797, 0.1438, 0.7733], ["O", 0.8556, 0.3621, 0.9792], ["Hf", 0.6454, 0.8437, 0.5872], ["O", 0.9192, 0.5541, 0.8188], ["O", 0.6721, 0.4399, 0.8511], ["Hf", 0.8227, 0.3203, 0.5385], ["Hf", 0.127, 0.9075, 0.6223], ["Hf", 0.6667, 0.7642, 0.7425], ["O", 0.4401, 0.3239, 0.6341], ["O", 0.0192, 0.8462, 0.5746], ["O", 0.2268, 0.7844, 0.8096], ["O", 0.2609, 0.8385, 0.91], ["O", 0.8701, 0.3646, 0.4723], ["O", 0.5633, 0.2513, 0.9488], ["Hf", 0.3312, 0.6881, 0.6023], ["Hf", 0.2307, 0.6377, 0.7022], ["O", 0.3494, 0.4932, 0.8906], ["O", 0.4759, 0.991, 0.9118], ["O", 0.738, 0.4667, 0.558], ["O", 0.8815, 0.456, 0.7223], ["O", 0.5493, 0.8861, 0.7733], ["O", 0.1543, 0.9916, 0.8591], ["Hf", 0.1259, 0.6169, 0.8164], ["O", 0.1237, 0.4259, 0.8303], ["O", 0.9956, 0.278, 0.7609], ["O", 0.7049, 0.6754, 0.5923], ["O", 0.4883, 0.7217, 0.9495], ["O", 0.9442, 0.4152, 0.6402], ["O", 0.3747, 0.8706, 0.4701], ["O", 0.1482, 0.1526, 0.4698], ["O", 0.7066, 0.5039, 0.9521], ["O", 0.3512, 0.4872, 0.713], ["O", 0.8068, 0.9201, 0.62], ["Hf", 0.0911, 0.828, 0.8945], ["O", 0.1536, 0.6573, 0.8793], ["O", 0.3676, 0.8799, 0.9944], ["O", 0.8041, 0.0828, 0.7184], ["O", 0.0553, 0.063, 0.5981], ["O", 0.5069, 0.0664, 0.4936], ["O", 0.5334, 0.0176, 0.5898], ["O", 0.9647, 0.9885, 0.7883], ["O", 0.5752, 0.1787, 0.8539], ["Hf", 0.0144, 0.2397, 0.609], ["O", 0.166, 0.7579, 0.4954], ["Hf", 0.4088, 0.7856, 0.8022], ["Hf", 0.846, 0.9105, 0.8342], ["Hf", 0.3091, 0.0393, 0.89], ["O", 0.0236, 0.5462, 0.4967], ["O", 0.8988, 0.3934, 0.8845], ["O", 0.4426, 0.0161, 0.6918], ["Hf", 0.6113, 0.1065, 0.9165], ["O", 0.2439, 0.0495, 0.9512], ["O", 0.5578, 0.6528, 0.7971], ["O", 0.2206, 0.0047, 0.7525], ["O", 0.9652, 0.1922, 0.842], ["O", 0.5687, 0.1494, 0.7686], ["O", 0.8604, 0.8766, 0.9905], ["O", 0.5958, 0.4122, 0.7517], ["O", 0.6819, 0.4235, 0.648], ["Hf", 0.6019, 0.6011, 0.5378], ["O", 0.639, 0.2544, 0.5735], ["Hf", 0.619, 0.1012, 0.5382], ["O", 0.6804, 0.6254, 0.4796], ["O", 0.6658, 0.9014, 0.6969], ["O", 0.2953, 0.2276, 0.7066]]}, "definitions": "The barrier for holes is the channel's valence edge less the insulator's, and that for electrons is the insulator's conduction edge less the channel's. By our own rule, the glass's valence edge passes over one filled level for every 20 anions, which in oxides usually puts it 0.2 to 0.7 eV under the highest, and with nitrogen can put it further. Its conduction edge passes over up to as many empty levels that are spread over fewer than ten atoms.", "run_times": ["r²SCAN and HSE06 on the channel's crystal in our DFT code (8 atoms): 227 s on 16 vCPUs (AMD EPYC).", "melt, quench and vibrations of the glass with PET-MAD, 6 runs (99 atoms): 1,401 to 1,451 s each on 4 vCPUs (AMD EPYC).", "r²SCAN relaxation of the glass in our DFT code, 6 runs (99 atoms): 182 to 562 s each on 16 vCPUs (AMD EPYC).", "levels of the glass in our DFT code, once with HSE06 and twice with dielectric-dependent PBE0, 6 runs (99 atoms): 435 to 839 s each on 16 vCPUs (AMD EPYC, Intel Xeon).", "melt and quench of the insulator on the channel with PET-MAD, 10 runs (224 atoms): 720 to 3,553 s each on 16 vCPUs (AMD EPYC, Intel Xeon).", "r²SCAN relaxation of the stack in our DFT code, 10 runs (224 atoms): 289 to 1,115 s each on 16 vCPUs (AMD EPYC, Intel Xeon)."]}